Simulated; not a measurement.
{"series": "A free film of monoclinic (P2₁/c) Hf0.5Zr0.5O2 with (001) faces, 4 layers of cations thick, bare", "what_changes": "the strain", "about": "These values are gathered from the members' own records, and the series may have further members that aren't given here. A pair of members is compared in the methods that have both. The methods disagree on it if two put it in opposite orders, each by more than any stated margin, and it's otherwise too close to tell if one is within that margin. Signs are counted likewise. A percentage is null where the mean size is within the margin. Agreement between methods doesn't show that they're right.", "quantities": [{"quantity": "the film's energy over the compound's usual crystal, in meV per cation", "methods_and_checks": ["Single points, in VASP unless another code is named, on r²SCAN+rVV10 structures that the learned potential PET-MAD searched, at 0 K with static nuclei. One-shot HSE06 is HSE06's energy and levels on r²SCAN+rVV10's orbitals, without self-consistency. r²SCAN+rVV10's bare surface energies, as means over Wulff shapes, against 17 measured on oxides, nearly all by calorimetry on powders: 28% off on average (our mark is 25%), and 7 are too large in size; the changes between them are 79% off (mark 50%), and 37 of 49 go the right way. This missed our marks. The measurements disagree too: monoclinic ZrO2 has 3.45 J/m² by its heat of solution (Radha et al., 2009), and 1.93 by that of adsorbing water (Drazin and Castro, 2015). r²SCAN+rVV10's shifts of the outer atoms, against 18 from diffraction on TiO2, Al2O3, MgO and ZnO: 64% off on average (our mark is 40%), and 12 are too large in size; 16 of 18 have the right sign. This missed our marks. A search with twice the effort, from another seed, found a lower form, by over 0.02 J/m², in 0 of 40 bare films that keep their phase. The largest gain was 0.00 J/m², or 0% of their mean surface energy. The records give the forms so found, but a film with no such start may have missed as much."], "members": [{"member": "at its crystal's own lattice", "r²SCAN+rVV10": 785.8, "r²SCAN": 682.0, "PBEsol": 662.7, "LDA": 783.4, "one-shot HSE06": 629.8, "HSE06": 629.0}, {"member": "with its lattice free", "note": "It has left its phase, as it was cut.", "r²SCAN+rVV10": 543.0, "r²SCAN": 448.5, "PBEsol": 420.9, "LDA": 519.5, "one-shot HSE06": 387.5, "HSE06": 387.5}], "agreement": {"margin": 4.0, "all methods": {"on_each_member's_sign": {"agree": 2, "disagree": 0}, "on_each_pair's_order": {"agree": 1, "disagree": 0}}, "r²SCAN against r²SCAN+rVV10": {"on_each_member's_sign": {"agree": 2, "disagree": 0}, "on_each_pair's_order": {"agree": 1, "disagree": 0}, "mean_difference": -99.1, "mean_absolute_difference_as_percent_of_the_mean_size": 14.9, "mean_absolute_difference_in_changes_between_members_as_percent_of_their_mean_size": 3.8}, "PBEsol against r²SCAN+rVV10": {"on_each_member's_sign": {"agree": 2, "disagree": 0}, "on_each_pair's_order": {"agree": 1, "disagree": 0}, "mean_difference": -123.0, "mean_absolute_difference_as_percent_of_the_mean_size": 18.5, "mean_absolute_difference_in_changes_between_members_as_percent_of_their_mean_size": 0.4}, "LDA against r²SCAN+rVV10": {"on_each_member's_sign": {"agree": 2, "disagree": 0}, "on_each_pair's_order": {"agree": 1, "disagree": 0}, "mean_difference": -12.9, "mean_absolute_difference_as_percent_of_the_mean_size": 1.9, "mean_absolute_difference_in_changes_between_members_as_percent_of_their_mean_size": 8.7}, "one-shot HSE06 against r²SCAN+rVV10": {"on_each_member's_sign": {"agree": 2, "disagree": 0}, "on_each_pair's_order": {"agree": 1, "disagree": 0}, "mean_difference": -156.0, "mean_absolute_difference_as_percent_of_the_mean_size": 23.4, "mean_absolute_difference_in_changes_between_members_as_percent_of_their_mean_size": 0.2}, "HSE06 against r²SCAN+rVV10": {"on_each_member's_sign": {"agree": 2, "disagree": 0}, "on_each_pair's_order": {"agree": 1, "disagree": 0}, "mean_difference": -156.0, "mean_absolute_difference_as_percent_of_the_mean_size": 23.5, "mean_absolute_difference_in_changes_between_members_as_percent_of_their_mean_size": 0.5}}}, {"quantity": "the film's gap, in eV", "methods_and_checks": ["Single points, in VASP unless another code is named, on r²SCAN+rVV10 structures that the learned potential PET-MAD searched, at 0 K with static nuclei. One-shot HSE06 is HSE06's energy and levels on r²SCAN+rVV10's orbitals, without self-consistency. The crystals' ionisation energies in HSE06, one-shot or self-consistent, against 9 from photoemission on oxides and GaN: 7% off on average (our mark is 10%), and 3 are too large in size; the changes between them are 71% off (mark 50%), and 24 of 27 go the right way. This missed our marks. A search with twice the effort, from another seed, found a lower form, by over 0.02 J/m², in 0 of 40 bare films that keep their phase. The largest gain was 0.00 J/m², or 0% of their mean surface energy. The records give the forms so found, but a film with no such start may have missed as much. One-shot gaps are wider than self-consistent ones by 10% in TiO2, 32% in CeO2, and within 5% of them in our other compounds that had both."], "members": [{"member": "at its crystal's own lattice", "r²SCAN+rVV10": 3.98, "one-shot HSE06": 5.2, "HSE06": 5.08}, {"member": "with its lattice free", "note": "It has left its phase, as it was cut.", "r²SCAN+rVV10": 4.92, "one-shot HSE06": 6.2, "HSE06": 6.08}], "agreement": {"margin": 0.05, "all methods": {"on_each_member's_sign": {"agree": 2, "disagree": 0}, "on_each_pair's_order": {"agree": 1, "disagree": 0}}, "one-shot HSE06 against r²SCAN+rVV10": {"on_each_member's_sign": {"agree": 2, "disagree": 0}, "on_each_pair's_order": {"agree": 1, "disagree": 0}, "mean_difference": 1.25, "mean_absolute_difference_as_percent_of_the_mean_size": 28.1, "mean_absolute_difference_in_changes_between_members_as_percent_of_their_mean_size": 6.4}, "HSE06 against r²SCAN+rVV10": {"on_each_member's_sign": {"agree": 2, "disagree": 0}, "on_each_pair's_order": {"agree": 1, "disagree": 0}, "mean_difference": 1.13, "mean_absolute_difference_as_percent_of_the_mean_size": 25.4, "mean_absolute_difference_in_changes_between_members_as_percent_of_their_mean_size": 6.4}}}]}